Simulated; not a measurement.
{"material": "amorphous SiO₂/largely crystalline HfO₂ with an oxide layer of 75% Ta and 25% Sc", "family": "dipole layers between amorphous silica and largely crystalline hafnia", "design": {"dopant": "Sc", "codopant": "Ta", "share": 75}, "added_cations_1e14_per_cm2": {"Sc": 1.81, "Ta": 5.44}, "method": "Learned potentials made this structure. NEP89 quenched the two films, and PET-MAD relaxed them, and then, with every mass set to 25 u, melted the middle of the stack at 5000 K, held it at 3200 K for 4.5 ps, cooled it to 1400 K in 9 ps and then to 100 K, and relaxed it. r²SCAN at 500 eV (PAW, Γ point, dipole correction) then relaxed it for up to 12 steps, towards 0.12 eV/Å. Atoms tagged 0 stayed where the potentials put them, and those tagged 2 moved as one body. The undoped stacks' and crystalline oxides' values were calculated beforehand in the DFT code, with the same PAW files. A threshold shift is the vacuum step of a blank, which is the same stack with a layer of HfO₂, less this stack's.", "check_against_measurements": "This method missed its check: for six elements, differences between mean shifts were 0.32 V off, where 0.25 was allowed and predicting no change gives 0.44. That supports a large change's direction, and not its size. The other quantities are unchecked. Measured with Sc alone, in other stacks: −0.05 V for a whole film of its oxide, with fixed charge taken out (Adachi et al., ECS Transactions 11(4), 157, 2007).", "limits": "There is no silicon channel, gate metal or fixed charge, and the layer was put at the interface by hand. The potentials have no explicit long-range electrostatics. PET-MAD's energies favour large dipoles more than r²SCAN's do, so it probably exaggerates differences between layers. The slab's free faces can set its gap. The melt's height is fixed by an assumed volume for each oxide, which the added thickness mostly repeats.", "note": "This is one small glass. Its step scatters from glass to glass by 0.6 to 1.2 V, depending on the layer, so only the mean of many is a prediction. A state's shares are as the DFT code divides it among the atoms, and another division would give other shares.", "zero_of_the_shifts": "The blank only adds HfO₂ to HfO₂, which should shift nothing, yet its vacuum step lies 0.26 ± 0.05 V from that of the stack with no layer, for an unknown cause. So the zero of these shifts is unsure by about that much, and those from the blank were mostly more negative than the measured ones. This layer's mean shift is negative from the blank and positive from the stack with no layer, so the calculation doesn't show which way it moves a threshold.", "threshold_shift_of_all_cells_V": {"mean": -0.075, "standard_error": 0.071, "cells": 124, "mean_from_the_stack_with_no_layer": 0.193}, "r2SCAN": {"vacuum_step_hafnia_less_silica_eV": -2.373, "slab_gap_eV": 3.602, "highest_filled_state_shares": {"O": 0.93, "Si": 0.01, "Hf": 0.04, "Ta": 0.01, "Sc": 0.0}, "lowest_empty_state_shares": {"O": 0.36, "Si": 0.0, "Hf": 0.09, "Ta": 0.54, "Sc": 0.0}, "threshold_shift_V": 1.271, "largest_force_left_eV_per_angstrom": 0.174, "dopants": {"Sc": {"effective_coordination_number": 3.94, "oxygen_bond_angstrom": 2.017, "share_of_its_oxygens_on_Si": 0.33, "share_of_its_oxygens_on_Hf": 0.33}, "Ta": {"effective_coordination_number": 4.81, "oxygen_bond_angstrom": 1.93, "share_of_its_oxygens_on_Si": 0.31, "share_of_its_oxygens_on_Hf": 0.54}}, "Si_O_Si_bridges": 41, "oxygens_on_one_Si": 14, "O_O_bonds": 0}, "structure_from_the_learned_potentials": {"cell_angstrom": [10.5, 10.5, 29.0], "elements": "O Si O Si O O Si Si O Si O Si O O O O Si O O O O Si Si O O O Si O O O O O Si O O O O Si O O O O Si O O Si Si Si O O O Si O O Si O O O O O O Si Si O O O O O Si Si Si Si O O O O O Hf O Hf O Hf O O O O Hf O O O Hf O O O Hf Hf O O O O O Hf O O O Hf O O O O O Hf Hf Hf Hf Hf Hf O O Hf O O O O Hf Hf O Hf O O Hf O Hf O O O O Hf Hf Hf O O O O O O O O Ta Sc O O O O O O Sc O Ta Ta O Ta O Ta O O Ta O O O", "tags": "11000111100000111010100001100110101010001001010000001100100111111111110012121112111122121221121111122122122212211212212221221212222211112212121111111111111111111111111111", "positions_angstrom": [[1.994, 8.905, 12.938], [5.346, 0.043, 10.395], [5.775, 4.204, 5.3], [0.482, 7.724, 5.943], [7.397, 4.171, 7.31], [3.11, 3.784, 9.688], [8.917, 0.104, 13.921], [6.136, 9.611, 13.262], [7.122, 5.117, 9.814], [7.151, 4.893, 5.863], [1.87, 5.605, 8.179], [2.647, 4.184, 8.189], [4.549, 8.046, 6.201], [10.038, 4.964, 7.175], [7.073, 2.549, 9.372], [0.0, 4.648, 12.063], [6.333, 6.518, 9.602], [0.224, 9.252, 5.399], [7.514, 7.693, 9.522], [6.677, 8.81, 7.314], [5.932, 10.482, 11.913], [1.114, 0.074, 5.852], [10.056, 5.0, 5.544], [2.691, 8.866, 8.104], [0.391, 0.531, 7.22], [3.304, 2.641, 12.018], [3.378, 2.358, 10.424], [0.072, 7.45, 7.519], [1.223, 1.496, 5.07], [10.177, 5.959, 9.741], [9.83, 9.563, 13.056], [8.544, 4.627, 5.039], [2.65, 8.866, 9.733], [0.797, 4.043, 5.063], [1.454, 0.298, 16.791], [3.434, 2.932, 5.355], [6.627, 10.185, 9.458], [5.918, 7.465, 6.832], [4.088, 4.281, 7.454], [10.306, 6.548, 5.061], [2.573, 7.449, 10.446], [8.363, 1.619, 7.405], [0.286, 5.98, 8.199], [2.192, 1.497, 9.735], [2.669, 10.062, 5.905], [7.251, 6.673, 12.998], [9.507, 0.617, 8.027], [7.537, 9.067, 8.66], [5.611, 6.534, 8.125], [2.092, 7.518, 5.891], [8.942, 9.605, 8.132], [4.738, 3.371, 6.257], [8.476, 3.354, 11.355], [9.982, 1.092, 9.503], [7.131, 2.637, 7.795], [1.788, 3.089, 7.317], [0.39, 2.789, 14.163], [5.706, 2.26, 7.028], [6.842, 6.506, 5.895], [5.859, 3.436, 11.423], [4.079, 9.507, 10.297], [0.878, 0.765, 10.254], [7.153, 3.672, 10.504], [4.794, 9.829, 14.134], [4.707, 1.493, 10.055], [5.302, 6.694, 10.806], [6.365, 8.043, 12.831], [1.298, 9.709, 10.207], [0.462, 8.391, 13.159], [9.922, 6.022, 11.373], [1.808, 2.898, 5.679], [3.081, 8.616, 6.539], [5.64, 5.496, 20.256], [2.14, 9.134, 23.957], [9.215, 5.563, 20.172], [5.64, 9.132, 23.953], [5.643, 8.094, 19.718], [0.548, 6.583, 19.766], [2.18, 0.74, 14.45], [3.891, 2.735, 23.519], [1.861, 2.61, 19.087], [3.755, 1.53, 19.726], [9.299, 5.435, 16.528], [0.421, 7.843, 18.027], [3.893, 4.204, 22.128], [7.393, 4.203, 22.137], [5.64, 4.52, 17.935], [2.149, 6.691, 23.901], [9.091, 0.321, 20.377], [0.39, 4.207, 22.14], [7.39, 2.73, 23.523], [3.662, 7.378, 14.295], [7.813, 0.113, 18.201], [9.14, 6.69, 23.908], [3.974, 7.01, 19.919], [0.363, 1.459, 19.862], [8.599, 8.068, 16.914], [0.461, 7.861, 14.718], [2.206, 5.668, 20.358], [2.144, 3.883, 23.949], [7.395, 1.478, 21.937], [3.842, 6.577, 16.08], [3.899, 6.732, 21.943], [0.383, 1.481, 21.942], [10.008, 2.622, 17.21], [5.643, 5.322, 22.425], [0.388, 9.453, 22.143], [7.394, 6.731, 21.946], [9.335, 2.794, 19.793], [3.889, 9.452, 22.136], [9.139, 3.882, 23.957], [9.071, 4.243, 18.388], [0.247, 6.766, 16.351], [3.892, 7.984, 23.529], [2.491, 4.118, 17.683], [0.39, 7.986, 23.536], [9.141, 5.323, 22.433], [2.124, 0.363, 20.343], [5.642, 1.439, 23.889], [7.391, 7.983, 23.533], [3.89, 1.478, 21.937], [7.429, 10.024, 14.132], [7.393, 9.45, 22.138], [5.642, 6.688, 23.902], [2.971, 9.375, 14.623], [0.389, 2.735, 23.527], [7.415, 5.817, 18.266], [5.642, 0.066, 22.42], [0.393, 6.733, 21.951], [9.139, 9.134, 23.961], [2.139, 0.07, 22.426], [5.638, 3.88, 23.95], [7.177, 6.913, 19.929], [3.668, 0.079, 18.337], [5.776, 7.147, 16.41], [8.819, 8.158, 19.748], [2.139, 1.443, 23.893], [9.139, 0.07, 22.426], [7.518, 1.494, 19.712], [2.144, 5.323, 22.427], [3.906, 5.979, 18.257], [9.137, 1.44, 23.9], [4.251, 3.192, 18.637], [5.648, 0.88, 20.19], [8.737, 1.52, 13.156], [2.356, 8.193, 19.547], [4.504, 3.126, 14.241], [0.588, 1.548, 11.678], [4.848, 4.189, 12.806], [2.621, 2.526, 13.972], [9.654, 0.454, 15.32], [6.187, 5.468, 13.269], [7.15, 3.185, 18.574], [4.216, 4.589, 16.423], [8.359, 6.295, 11.87], [3.396, 5.281, 12.535], [3.74, 7.145, 11.964], [8.032, 6.811, 14.423], [0.509, 1.71, 15.942], [9.953, 2.81, 12.444], [0.261, 10.211, 18.706], [9.09, 9.273, 18.306], [0.203, 7.256, 12.06], [7.478, 6.378, 16.188], [6.782, 4.663, 16.193], [2.85, 8.509, 16.623], [2.15, 9.555, 18.133], [0.567, 5.066, 18.406], [1.931, 5.773, 16.321], [2.062, 2.932, 16.139]]}, "structure_after_r2SCAN": {"cell_angstrom": [10.5, 10.5, 29.0], "elements": "O Si O Si O O Si Si O Si O Si O O O O Si O O O O Si Si O O O Si O O O O O Si O O O O Si O O O O Si O O Si Si Si O O O Si O O Si O O O O O O Si Si O O O O O Si Si Si Si O O O O O Hf O Hf O Hf O O O O Hf O O O Hf O O O Hf Hf O O O O O Hf O O O Hf O O O O O Hf Hf Hf Hf Hf Hf O O Hf O O O O Hf Hf O Hf O O Hf O Hf O O O O Hf Hf Hf O O O O O O O O Ta Sc O O O O O O Sc O Ta Ta O Ta O Ta O O Ta O O O", "tags": "11000111100000111010100001100110101010001001010000001100100111111111110012121112111122121221121111122122122212211212212221221212222211112212121111111111111111111111111111", "positions_angstrom": [[2.064, 9.126, 12.9], [5.39, 0.11, 10.383], [5.775, 4.204, 5.3], [0.482, 7.724, 5.943], [7.397, 4.171, 7.31], [3.118, 3.83, 9.691], [9.031, 0.263, 13.953], [6.214, 9.796, 13.269], [7.23, 5.125, 9.738], [7.151, 4.893, 5.863], [1.87, 5.605, 8.179], [2.647, 4.184, 8.189], [4.549, 8.046, 6.201], [10.038, 4.964, 7.175], [7.119, 2.544, 9.369], [0.066, 4.82, 12.184], [6.377, 6.493, 9.582], [0.224, 9.252, 5.399], [7.511, 7.7, 9.519], [6.677, 8.81, 7.314], [5.968, 10.629, 11.904], [1.114, 0.074, 5.852], [10.056, 5.0, 5.544], [2.691, 8.866, 8.104], [0.391, 0.531, 7.22], [3.468, 2.739, 11.965], [3.443, 2.404, 10.392], [0.072, 7.45, 7.519], [1.223, 1.496, 5.07], [10.229, 5.983, 9.758], [9.913, 9.707, 13.079], [8.544, 4.627, 5.039], [2.695, 8.908, 9.735], [0.797, 4.043, 5.063], [1.892, -0.02, 16.233], [3.434, 2.932, 5.355], [6.661, 10.201, 9.461], [5.918, 7.465, 6.832], [4.088, 4.281, 7.454], [10.306, 6.548, 5.061], [2.646, 7.496, 10.469], [8.363, 1.619, 7.405], [0.286, 5.98, 8.199], [2.253, 1.527, 9.729], [2.669, 10.062, 5.905], [7.373, 6.873, 12.93], [9.507, 0.617, 8.027], [7.537, 9.067, 8.66], [5.611, 6.534, 8.125], [2.092, 7.518, 5.891], [8.942, 9.605, 8.132], [4.738, 3.371, 6.257], [8.752, 3.395, 11.164], [10.02, 1.095, 9.495], [7.131, 2.637, 7.795], [1.788, 3.089, 7.317], [0.571, 2.898, 14.199], [5.706, 2.26, 7.028], [6.842, 6.506, 5.895], [6.166, 3.475, 11.502], [4.13, 9.56, 10.286], [0.926, 0.81, 10.24], [7.343, 3.698, 10.444], [4.913, 10.039, 14.19], [4.774, 1.561, 10.0], [5.396, 6.589, 10.85], [6.481, 8.236, 12.781], [1.348, 9.754, 10.215], [0.567, 8.546, 13.121], [9.993, 6.139, 11.379], [1.808, 2.898, 5.679], [3.081, 8.616, 6.539], [6.062, 5.723, 20.035], [2.573, 9.364, 23.706], [9.653, 5.789, 19.935], [6.074, 9.362, 23.702], [6.044, 8.28, 19.43], [0.994, 6.796, 19.55], [2.32, 1.021, 14.198], [4.324, 2.964, 23.268], [2.354, 2.87, 18.986], [4.178, 1.692, 19.47], [9.699, 5.585, 16.34], [0.79, 8.052, 17.848], [4.326, 4.434, 21.877], [7.826, 4.432, 21.886], [6.066, 4.679, 17.685], [2.582, 6.921, 23.651], [9.559, 0.526, 20.098], [0.823, 4.436, 21.89], [7.823, 2.96, 23.273], [3.844, 7.619, 14.112], [8.184, 0.314, 17.98], [9.573, 6.92, 23.658], [4.412, 7.153, 19.659], [0.777, 1.735, 19.561], [8.892, 8.247, 16.802], [0.687, 7.958, 14.658], [2.634, 5.85, 20.129], [2.577, 4.112, 23.698], [7.828, 1.707, 21.687], [4.227, 6.734, 15.827], [4.332, 6.962, 21.692], [0.816, 1.71, 21.692], [10.559, 2.624, 17.224], [6.076, 5.551, 22.174], [0.821, 9.682, 21.892], [7.826, 6.96, 21.696], [9.73, 3.044, 19.684], [4.322, 9.682, 21.886], [9.572, 4.111, 23.706], [9.482, 4.422, 18.224], [0.723, 6.809, 16.252], [4.325, 8.213, 23.279], [2.954, 4.264, 17.472], [0.823, 8.215, 23.286], [9.574, 5.552, 22.182], [2.511, 0.533, 20.075], [6.075, 1.668, 23.638], [7.824, 8.212, 23.282], [4.322, 1.707, 21.686], [7.528, 10.216, 14.123], [7.826, 9.679, 21.888], [6.075, 6.918, 23.652], [3.048, 9.593, 14.593], [0.822, 2.964, 23.276], [7.833, 5.969, 18.083], [6.075, 0.296, 22.169], [0.826, 6.963, 21.7], [9.572, 9.363, 23.71], [2.572, 0.299, 22.175], [6.071, 4.11, 23.699], [7.609, 7.157, 19.674], [3.995, 0.314, 18.014], [6.146, 7.245, 16.26], [9.216, 8.428, 19.542], [2.572, 1.672, 23.643], [9.572, 0.299, 22.176], [7.937, 1.684, 19.475], [2.577, 5.552, 22.176], [4.273, 6.069, 18.038], [9.57, 1.669, 23.649], [4.728, 3.322, 18.396], [6.073, 1.036, 19.964], [8.864, 1.718, 13.234], [2.759, 8.342, 19.359], [4.831, 3.163, 14.141], [0.649, 1.648, 11.652], [5.116, 4.316, 12.791], [2.864, 2.812, 13.889], [9.85, 0.571, 15.336], [6.335, 5.682, 13.353], [7.606, 3.358, 18.343], [4.655, 4.724, 16.192], [8.403, 6.387, 11.777], [3.542, 5.294, 12.684], [3.822, 7.163, 11.968], [8.315, 7.074, 14.249], [0.891, 1.709, 15.759], [10.081, 2.936, 12.445], [0.71, 10.546, 18.301], [9.494, 9.51, 18.068], [0.236, 7.422, 12.025], [7.882, 6.556, 16.012], [7.242, 4.813, 15.991], [3.277, 8.48, 16.578], [2.531, 9.689, 17.947], [1.006, 5.317, 18.143], [2.369, 5.788, 16.022], [2.464, 2.921, 16.071]]}, "run_times": ["melt and quench of 2 cells with the learned potential PET-MAD, 64 runs (170 atoms): 2,195 to 5,505 s each on 4 vCPUs (AMD EPYC, Intel Xeon).", "r²SCAN relaxation, 126 runs (170 atoms): 146 to 971 s each on 16 vCPUs (AMD EPYC, Intel Xeon).", "HSE06 single point, 4 runs (170 atoms): 446 to 531 s each on 16 vCPUs (AMD EPYC)."]}